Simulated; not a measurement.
{"formula": "AgCd2GaO4", "space_group": "I-42m", "property": "surface energy and work function", "of": {"face": "(1 1 2)", "terminations": ["O, with AgCd2Ga at 1.84 Å beneath it as cut", "2 O, with O at 0.16 Å beneath it as cut"]}, "method": {"name": "r²SCAN on a slab", "program": "dft", "known_error": "In our r²SCAN tests, work functions were 0.2 eV too low on average and up to 0.7 (37 faces of 16 crystals), and five elements' mean surface energies within 21% of measurement; compounds' are untested."}, "notes": ["The surface stress is rough: in our test on one face of a metal, it went from 0.8 to 1.9 N/m with the mesh and the thickness.", "The cut breaks 9.5 Cd–O (2.19 Å) and 4.8 Ag–O (2.38 Å) bonds per nm², for the two new faces together.", "The slab's two sides differ, so its energy and stress are their means, and any pair of numbers is in the order of the terminations.", "The slab is bare and stoichiometric. A learned potential (PET-OMat) chose its cut and starting positions, from which r²SCAN relaxed it, with its middle held. A reconstruction may have been missed, and no other thickness was tried.", "The remaining notes are on the crystal's structure and ground state.", "r²SCAN puts Cu's and Ag's filled d levels too high, so such a compound's gap is typically 0.8 to 1.5 eV too narrow, and can close."], "caution": "Some of these results are doubtful; see the notes after them.", "values": {"mean_surface_energy_J_per_m2": 0.95, "work_function_eV": null, "mean_tensile_surface_stress_averaged_over_directions_N_per_m": 0.4, "outer_atoms_move_out_from_slab_middle_A": [{"O": -0.71}, {"O": -0.06}]}, "structure": {"cell": {"a": 5.182, "c": 8.828}, "sites": [["Ag", "2a", 0, 0, 0], ["Cd", "4d", 0, 0.5, 0.25], ["Ga", "2b", 0, 0, 0.5], ["O", "8i", 0.2083, 0.2083, 0.382]], "relaxed_in": "r²SCAN", "starting_structure": "a calculated one, made by putting other elements into a structure from the Materials Project or the Crystallography Open Database and relaxing it with the learned potential PET-OMat", "slab": {"atoms": 32, "thickness_A": 11.3, "surface_cell": {"a": 5.74, "b": 7.33, "gamma": 90.0}}}, "ground_state": {"method": "r²SCAN", "program": "dft", "energy_above_hull_meV_per_atom": 80, "magnetic_order": "none"}, "notes_on_the_results": {"notes": ["The crystal has next to no gap, but the slab has one of 0.61 eV, and its Fermi level is taken at the middle of that. So its levels are unreliable, and aren't given as values.", "Relaxing moves O atoms by up to 2.1 Å, so the values are of a face that has rearranged, and may no longer end as it was cut."]}, "run_times": {"this_property": ["The learned potential PET-OMat, first guess at the structure, which DFT may not use (8 atoms): 8 s on 4 vCPUs (Intel Xeon).", "The learned potential PET-OMat, screening and relaxations of candidate slabs, 3 runs (at most 112 atoms): from 88 s (1 face) to 13 min (13 faces) on 16 vCPUs (AMD EPYC), summing to 17 min.", "r²SCAN relaxation in a fixed cell, 3 runs (cell with vacuum): from 68 s (24 atoms, 49 k-points, 6 steps) to 4.8 min (48 atoms, 28 k-points, 13 steps) on 16 vCPUs (AMD EPYC), summing to 7.4 min.", "r²SCAN single point, 4 runs: from 45 s (24 atoms, 100 k-points, cell with vacuum) to 1.9 min (48 atoms, 66 k-points, cell with vacuum) on 16 vCPUs (AMD EPYC), summing to 5.0 min.", "r²SCAN single point, 2 runs (8 atoms): 69 s (1,800 k-points) and 2.2 min (1,840 k-points) on 4 vCPUs (AMD EPYC).", "r²SCAN single point with band energies, 2 runs (cell with vacuum): 63 s (24 atoms, 100 k-points, bands at 24 k-points) and 1.9 min (32 atoms, 80 k-points, bands at 22 k-points) on 16 vCPUs (AMD EPYC).", "Together these used 8.7 vCPU-hours.", "These runs were for 3 cuts of its faces together."]}}